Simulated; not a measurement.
{"formula": "FeCo4Ga5", "space_group": "P4/mmm", "property": "phonon-limited electrical resistivity", "method": {"name": "An attempt at harmonic phonons and their coupling to the electrons by linear response in r²SCAN, without spin–orbit coupling, and then at the Boltzmann equation, whose result our own script scales to the converged plasma energy", "program": "dft", "known_error": "In our tests it gave 0.35 to 1.6 times the measured resistivities of 37 compounds, and typically 0.85 times."}, "notes": ["The DFT code relaxed the crystal again in r²SCAN, where its volume is 3.2% smaller, its cell's proportions change by 8% and its atoms move by up to 0.16 Å. Linear response gave its harmonic phonons and their coupling to the electrons, on a mesh that stands for a supercell 11 Å wide. The electrons' smearing of 0.4 eV, with which the phonons were calculated, can hide a weak charge-density wave. For the sums over the Fermi surface, the phonons and their coupling were interpolated onto a much denser mesh.", "The remaining notes are on the crystal's structure and ground state.", "r²SCAN puts the magnetic metals Cr, Fe and Co too low in energy beside many of their compounds, so one that has been made can seem unstable, most of all where that element is among its competing phases.", "r²SCAN can give a metal moments that are too large, or that the real one lacks, and can choose the wrong order."], "caution": "Some of these results are doubtful; see the notes after them.", "structure": {"cell": {"a": 2.808, "c": 15.094}, "sites": [["Fe", "1a", 0, 0, 0], ["Co", "2g", 0, 0, 0.2074], ["Co", "2g", 0, 0, 0.4025], ["Ga", "1d", 0.5, 0.5, 0.5], ["Ga", "2h", 0.5, 0.5, 0.1084], ["Ga", "2h", 0.5, 0.5, 0.3043]], "relaxed_in": "r²SCAN", "starting_structure": "a calculated one from the Alexandria database"}, "values": {"resistivity_300K_microohm_cm": null}, "ground_state": {"method": "r²SCAN", "program": "dft", "energy_above_hull_meV_per_atom": 75, "magnetic_order": "ferrimagnetic"}, "notes_on_the_results": {"notes": ["No value is given. The ground state has moments, which a run in PBEsol didn't keep, and this calculation is of the crystal without them.", "The run's numbers follow all the same. They may be far off.", "By the Boltzmann equation, phonons give a perfect crystal 9.17 μΩ cm at 300 K, as the inverse of its mean conductivity. It is 8.43 in the plane of a and b, and 11.1 along c.", "Carriers, in r²SCAN: a plasma energy of 3.40 eV, 0.43 states per eV per atom at the Fermi level, and a root mean square speed of 0.34 × 10⁶ m/s. The plasma energy is a root mean square over directions. It is 3.60 in the plane of a and b, and 2.95 along c.", "Scattering: λ = 0.10, and λ_tr = 0.10 with each collision counted by how much it turns the current. Half of λ_tr comes from phonons under 22.6 meV. The lifetime, by Drude's formula, is 46.3 fs.", "In μΩ cm, the resistivity is 1207 λ_tr over the square of the plasma energy in eV, times 0.93 for how fully 300 K excites the phonons, and times 0.93 for the rest: the current favours the states that scatter least, and the bands change within kT of the Fermi level. With only the temperature and the phonons' excitation changed, as in Ziman's formula, it rises by 0.380% per K at 300 K, and falls to 1.05 μΩ cm at 77 K, where that formula errs high. Half of the resistivity at 77 K comes from phonons under 20.1 meV.", "The mean free path, weighted by the current, is 27.0 nm. A square wire 8 nm wide along a, the best of three directions at right angles, would have 33.6 μΩ cm, if its walls scatter every electron diffusely. Wires in other directions may differ: in our two tests on cubic metals, they gave up to 7% more in NiAl, and about twice as much in ReO₃.", "By Drude's formula, the resistivity is scaled from the plasma energy on the Fermi surface's mesh to the converged one. The mean free path isn't scaled, and its change with the mesh isn't given. With an eighth of the points on the mesh for the Fermi surface, the resistivity comes out 1% higher, and the wire's differs by under 1%. The full mesh's density of states is within 3% of the converged one. The phonons' own mesh wasn't refined. At q = (0, 0, 0.5), q = (0.5, 0, 0.5) and q = (0.5, 0.5, 0.5) in the reciprocal axes of the cell that is given, where a distortion would double the primitive cell, the phonons are merely interpolated, so an instability there could be missed."]}, "run_times": {"this_property": ["r²SCAN single point, 2 runs (10 atoms): 6 s (72 k-points) and 14 s (864 k-points) on 4 vCPUs (AMD EPYC).", "r²SCAN relaxation (10 atoms, 507 k-points, 7 steps): 16 s on 16 vCPUs (AMD EPYC).", "r²SCAN relaxation (10 atoms, 324 k-points, 3 steps): 11 s on 4 vCPUs (AMD EPYC).", "r²SCAN DFPT electron–phonon coupling with its ground state, Boltzmann resistivity and Eliashberg equations (10 atoms, 432 k-points, 16-point q-mesh, 8,192-point fine k- and q-mesh): 32 min on 60 vCPUs (Intel Xeon).", "Together these used 32 vCPU-hours."]}}